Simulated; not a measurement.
{"formula": "HfPdAgIn", "space_group": "F-43m", "property": "Bader charges", "method": {"name": "r²SCAN, with Bader's analysis of the density", "program": "our DFT code", "known_error": "In our tests on over 100 crystals, our DFT code's and VASP's mean charges of an element differed by 0.01 e in the median, and by about 0.3 e at most, in perchlorates, where our DFT code's match a calculation with all the electrons."}, "notes": ["A Bader charge is not an oxidation state: in a salt it's usually smaller, and in an alloy it also counts how the atoms share the space.", "Our own script averages the atoms' charges, and gives any maximum of the density on a bond between two like atoms of a non-metal or metalloid to those atoms.", "Electrons between the atoms, as in an electride, count as an atom's unless the density has a maximum there.", "The values leave out spin–orbit coupling."], "structure": {"cell": {"a": 6.625}, "sites": [["Hf", "4a", 0, 0, 0], ["Pd", "4c", 0.25, 0.25, 0.25], ["Ag", "4d", 0.75, 0.75, 0.75], ["In", "4b", 0.5, 0.5, 0.5]], "relaxed_in": "r²SCAN", "starting_structure": "a calculated one from the Alexandria database"}, "values": {"mean_charges_e": {"Hf": 1.65, "Pd": -1.16, "Ag": -0.69, "In": 0.2}, "mean_basin_volumes_Å3": {"Hf": 14.4, "Pd": 20.9, "Ag": 19.2, "In": 18.2}}, "ground_state": {"method": "r²SCAN", "program": "our DFT code", "energy_above_hull_meV_per_atom": 49, "magnetic_order": "none"}, "run_times": {"this_property": ["Our DFT code, r²SCAN single point with Bader charges (4 atoms, 14×14×14 k-mesh): 17 s on 4 vCPUs (AMD EPYC)."]}}